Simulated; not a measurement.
{"formula": "Mg2CrWO6", "space_group": "P2_1/c", "property": "magnetic ground state among collinear orders", "method": {"name": "r²SCAN+U (U = 1 eV on Cr and 3 eV on W)", "program": "dft", "known_error": "On oxides and halides with a U in our tests, it told rightly whether a magnet has a net moment or is an antiferromagnet in 158 of 184, missed measured ordered moments by 0.3 μB on average, and gave an order to 10 of 11 that really have none. Its competing phases and elements may have used any of our builds. Put on one zero, their energies agreed within 0.13 meV per atom in nine of ten, but about one magnetic run in fifty ended in another state."}, "notes": ["The moments are spins alone, and a site's is that within a sphere whose radius is about 0.4 of its atom's shortest bond. That holds only a third to three quarters of a 4d or 5d ion's spin.", "The values with spin–orbit coupling rest on a further run, with no atom moved and the spins started along c. All the others leave it out.", "The gap in r²SCAN+U may be too narrow, but a U on Mo or W can also open a gap in a crystal that is really a metal.", "The magnetic orders were compared without spin–orbit coupling, which is strong on W, and can change which is lowest."], "caution": "Some of these results are doubtful; see the notes after them.", "values": {"magnetic_order": "ferromagnetic", "kind_of_order_is_decided_in_this_method": true, "net_moment_μB_per_formula_unit": 4.0, "magnetisation_T": 0.46, "site_moments_μB": {"Cr": 2.48, "W": 0.46}, "with_spin_orbit": {"sizes_of_spin_moments_μB": {"Cr": 2.48, "W": 0.44}, "net_spin_moment_μB_per_formula_unit": 3.97}, "without_it_on_the_same_k_points": {"sizes_of_spin_moments_μB": {"Cr": 2.48, "W": 0.46}, "net_spin_moment_μB_per_formula_unit": 4.0}, "list_of_orders": [{"order": "parallel spins", "energy_meV_per_magnetic_atom": 0}, {"order": "spins opposed in none of the Cr–W pairs at 3.67 Å, half at 3.75 Å and none of the Cr–Cr pairs at 5.10 Å", "energy_meV_per_magnetic_atom": 4.7}, {"order": "spins opposed in none of the Cr–W pairs at 3.67 Å, all at 3.75 Å and none of the Cr–Cr pairs at 5.10 Å", "energy_meV_per_magnetic_atom": 8.2}, {"order": "spins opposed in all of the Cr–W pairs at 3.67 Å, none at 3.75 Å and none of the Cr–Cr pairs at 5.10 Å", "energy_meV_per_magnetic_atom": 30}, {"order": "Cr opposed to W (spins opposed in all of the Cr–W pairs at 3.67 Å, all at 3.75 Å and none of the Cr–Cr pairs at 5.10 Å)", "energy_meV_per_magnetic_atom": 38}]}, "structure": {"cell": {"a": 5.105, "b": 5.282, "c": 9.049, "beta": 124.13}, "sites": [["Mg", "4e", 0.2484, 0.0482, 0.7476], ["Cr", "2a", 0, 0, 0], ["W", "2d", 0.5, 0, 0.5], ["O", "4e", 0.126, 0.0765, 0.251], ["O", "4e", 0.2436, 0.6781, 0.0609], ["O", "4e", 0.3937, 0.1824, 0.0718]], "relaxed_in": "r²SCAN+U (U = 1 eV on Cr and 3 eV on W)", "starting_structure": "a calculated one from the Alexandria database"}, "ground_state": {"method": "r²SCAN+U", "program": "dft", "energy_above_hull_meV_per_atom": 104}, "notes_on_the_results": {"notes": ["By their coarse meshes of k-points, the list's energies can be several meV off.", "Another structure of this formula, one from the Materials Project in space group P1, lies 22 meV per atom below the crystal.", "The lowest calculated mixture of competing phases rests on the fitted energy of W, with which that metal's compounds are usually off by 0.1 eV for each of its atoms, and seldom by over 0.3. Alloys and other metal-rich compounds of W are left out in r²SCAN+U, and one of them might lower the mixture.", "This is the lowest state found from 18 collinear starts. The list's distances and energies, per Cr or W atom, are from rougher runs with fewer k-points, on the structure relaxed from parallel spins. With the two compared states relaxed and with the full k-points, the best other state of short period (spins opposed in none of the Cr–W pairs at 3.67 Å, all at 3.75 Å and none of Cr–Cr at 5.10 Å) lies 6.1 meV per Cr or W atom higher. An order that turns over less often, as with two layers up and two down, or unevenly, as with one spin in four, lies closer to parallel spins, at +3.9 meV per Cr or W atom with the full k-points, but isn't counted as the best other state. The gap depends on the magnetic order: on the k-points of the final runs in r²SCAN+U, an order with opposed spins at +6.1 meV per Cr or W atom has a gap about 0.3 eV wider than the given order's. The list leaves out further states, from +14.0 up.", "The electrons with a U may settle in several states, and this is the lowest that a search found in this cell."]}}